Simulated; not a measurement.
{"what": "Modifying a surface, as before an etch: added F, on bare Mo(110)", "coverage": "9 F atoms in the cell, which is 10.7 per nm², or 3/4 for each (1×1) cell of the unreconstructed face", "series": "The coverage changes, through 1, 3, 4, 6, 9, 12, 18 and 24 in the cell.", "method": "Plane-wave PAW DFT in our DFT code, with a smooth cutoff centred on 570 eV, a shifted 4×4 mesh, a dipole correction, and Gaussian smearing of 0.2 eV, extrapolated to zero. Slabs and gases were relaxed in r²SCAN+rVV10. RPBE and rev-vdW-DF2 are single points on the r²SCAN+rVV10 structures and lattice, and of those only rev-vdW-DF2 has dispersion. The cell keeps the untreated lattice, so a modified layer can be strained. Energies have no zero-point, thermal or spin–orbit terms, and none is a barrier. Each slab's energy had a search for lower electronic states, spin-polarised ones included. Each gas is the lowest of a few shapes, in each functional's own lowest spin, which needn't be the measured ground state.", "starting_surface": "Mo₆₀, over 83.9 Å². The slab was cut from the bulk crystal, with 5 atomic layers. The lowest 2 are held at the bulk's places.", "search": "Basin hopping with short anneals, on the learned potentials PET-MAD-XS and PET-MAD-S (1.6), which have no spin, tried 9,180 structures, with the added atoms on the surface, in its bonds and beneath it. The lowest structures with other added elements were also tried here, first on a learned potential. The surface's own atoms could move, but none was added or lost. A structure didn't count if a molecule had come off, if two like added atoms had bonded, if one lay among the held atoms, or if it stood over 6 Å above the starting top. DFT calculated 16 of them and relaxed 11, with PET-MAD-S choosing the optimiser's steps. DFT ranked them without spin, apart from the few that had a search for lower states. The lowest in this cell needn't be the real surface's form, nor one that it can reach.", "known_errors": "This kind's check against measurements passed for structures, and missed for energies and levels. In r²SCAN+rVV10, 25 bond lengths of adatoms on metals, Si and Ge were off by a mean 1.3% (0.03 Å), and the commonest site was right in all 30 layers, though for I on Ni(100) the lowest structure was a rebuilt one, and not the measured overlayer. It overbound H, O, Cl and I on metals by a mean 12% of the bond to the free atom (0.41 eV in 14 cases, against a mark of 8%), and by 28% in the four with a halogen. On those 14, rev-vdW-DF2 erred by 12% and RPBE by 5%. They take the lowest calculated coverage, which can be below the measured one. In r²SCAN+rVV10, eight changes of a work function, ionisation energy or electron affinity were off by a mean 38% (0.51 eV, against a mark of 25%), and 11 of 12 measured signs were right. The largest error was 87% (2.6 eV), for O on diamond, where the search found a rebuilt layer that the real surface needn't have. Against nine measured enthalpies of reactions among main-group gases, the bare electronic energies were off by a mean 2% (0.16 eV) in r²SCAN+rVV10, 8% in RPBE, 5% in rev-vdW-DF2 and 2% in HSE06. Against four of tungsten's fluorides, which also lack spin–orbit coupling, r²SCAN+rVV10 overbound by a mean 7% (0.9 eV). Removal energies haven't been checked against measurements, and aren't etch rates. They can jump by several eV between coverages, with how well the hole heals. Of about 1,600 whose remaining atoms another calculation also reached, a fifth were over 10% lower with the rest in its lowest known form. RPBE's removal energies can be far below the others'. In one test each on Si, TiN and HfO₂, relaxing the slabs in RPBE at its own volume raised them by 1, 5 and 19% (up to 0.65 eV), which closed under a fifth of that difference. A second search, twice as hard and from another seed, ended over 0.05 eV a cell above or below the first in 3 of 78 plain overlayers, and in 33 of 76 rebuilt layers. Those 33 differed by a median 3% of the mean reaction energy (0.04 eV), and four by over 10%. On the same structures and one k-point, VASP differed from our DFT code by a mean 0.7% in both 173 reaction energies (0.01 eV) and 100 removal energies (0.03 eV). We relaxed two coverages of F on this face again in r²SCAN+rVV10, on a slab with two more free layers. That moved their mean energies from F₂ by under 1%, and their changes of the work function by at most 0.07 eV (3%).", "lowest_structure_in_r²SCAN+rVV10": "The added atoms lie on the surface, and break none of its back bonds.", "reaction_energies_eV (negative is downhill)": [{"reaction": "1/2 F₂(g) → F(surface)", "mean_from_the_starting_surface": {"r²SCAN+rVV10": -4.31, "RPBE": -3.64, "rev-vdW-DF2": -4.02}, "methods_on_its_sign": "they agree", "mean_from_6_to_9_in_the_cell": {"r²SCAN+rVV10": -4.17, "RPBE": -3.53, "rev-vdW-DF2": -3.88}}, {"reaction": "F(g) → F(surface)", "mean_from_the_starting_surface": {"r²SCAN+rVV10": -5.17, "RPBE": -4.62, "rev-vdW-DF2": -5.19}, "methods_on_its_sign": "they agree"}, {"reaction": "HF(g) → F(surface) + 1/2 H₂(g)", "mean_from_the_starting_surface": {"r²SCAN+rVV10": -1.5, "RPBE": -0.94, "rev-vdW-DF2": -1.31}, "methods_on_its_sign": "they agree"}], "taking_off_an_atom": {"about": "The energy to take one atom of the surface into the gas, alone or with ligands from within 5 Å. PET-MAD-S ranked up to 12 unlike atoms that have enough within that reach, mostly with only their own and the nearest others, and DFT relaxed what the easiest of those left behind. That had no further search, so each value is an upper bound on its reaction's energy in this cell. A lone atom was taken from a modified site. Bonds and moves are net changes, since a like atom can drop into the hole. Only these products were tried.", "from_this_surface": [{"leaves_as": "Mo(g)", "its_unpaired_electrons_in_r²SCAN+rVV10": 6, "energy_eV": {"r²SCAN+rVV10": 6.13, "RPBE": 5.99, "rev-vdW-DF2": 7.03}, "methods_on_the_sign": "they agree", "bonds_cut": {"Mo–Mo": 6, "Mo–F": 2}, "net_bonds_gained_by_the_rest": {"Mo–F": 8}, "atoms_tried": 3, "largest_move_of_the_rest_Å": 1.11}, {"leaves_as": "MoF₄(g)", "its_unpaired_electrons_in_r²SCAN+rVV10": 2, "energy_eV": {"r²SCAN+rVV10": 6.54, "RPBE": 4.23, "rev-vdW-DF2": 6.17}, "methods_on_the_sign": "they agree", "bonds_cut": {"Mo–F": 9, "Mo–Mo": 6}, "net_bonds_gained_by_the_rest": {"Mo–F": 5}, "its_ligands": "It had 1 of its 4 ligands, but by the net change it left 1 of those behind, and took 4 from other atoms.", "atoms_tried": 3, "largest_move_of_the_rest_Å": 1.2}, {"leaves_as": "MoF₆(g)", "its_unpaired_electrons_in_r²SCAN+rVV10": 0, "energy_eV": {"r²SCAN+rVV10": 8.02, "RPBE": 4.78, "rev-vdW-DF2": 6.87}, "methods_on_the_sign": "they agree", "bonds_cut": {"Mo–F": 13, "Mo–Mo": 6}, "net_bonds_gained_by_the_rest": {"Mo–F": 2}, "its_ligands": "It had 1 of its 6 ligands, but by the net change it left 1 of those behind, and took 6 from other atoms.", "atoms_tried": 3, "largest_move_of_the_rest_Å": 1.99}], "from_the_starting_surface": [{"leaves_as": "Mo(g)", "its_unpaired_electrons_in_r²SCAN+rVV10": 6, "energy_eV": {"r²SCAN+rVV10": 7.62, "RPBE": 7.07, "rev-vdW-DF2": 8.24}, "methods_on_the_sign": "they agree", "bonds_cut": {"Mo–Mo": 6}, "atoms_tried": 1, "largest_move_of_the_rest_Å": 0.08}]}, "the_modified_layer": {"about": "All in r²SCAN+rVV10, as means over each group. For the surface's own atoms, two numbers are the values before and after the modification. Bonds are judged by distance. A back bond joins two of the starting surface's atoms, other than H and terminal groups, and counts as broken once it's 25% longer or another atom has gone into it. ICOHP (more negative for a stronger covalent bond, and not a bond energy) and the bond order ICOBI come from our DFT code's own, still provisional projection, and compare only between bonds of the same elements. Bader's charges are left out where their basins are in doubt. Löwdin's depend on the projection, and show only trends.", "added_atoms": [{"atoms": "9 F, bonded to 2 Mo", "height_over_those_Å": 1.55, "Bader_charge_e": -0.69, "Löwdin_charge_e": -0.47, "F–Mo": {"length_Å": 2.083, "ICOHP_eV": -2.83, "ICOBI": 0.31}}], "lowest_and_highest_added_atom_over_the_starting_top_Å": [1.48, 1.79], "mean_distance_to_the_nearest_like_added_atom_Å": {"F": 2.71}, "the_surface's_atoms": [{"atoms": "6 Mo, bonded to 1 F of the added atoms", "rise_Å": -0.05, "Bader_charge_e": [-0.07, 0.31], "change_of_Löwdin_charge_e": 0.29, "back_bonds_an_atom": {"before": 6.0, "kept": 6.0}, "kept_back_bonds": {"to": "Mo", "length_Å": [2.695, 2.69], "ICOHP_eV": [-2.27, -2.26], "ICOBI": [0.627, 0.61]}}, {"atoms": "6 Mo, bonded to 2 F of the added atoms", "rise_Å": 0.2, "Bader_charge_e": [-0.07, 0.58], "change_of_Löwdin_charge_e": 0.45, "back_bonds_an_atom": {"before": 6.0, "kept": 6.0}, "kept_back_bonds": {"to": "Mo", "length_Å": [2.695, 2.761], "ICOHP_eV": [-2.27, -1.94], "ICOBI": [0.627, 0.53]}}], "broken_back_bonds_in_the_cell": 0}, "levels_eV": {"work_function_before_and_after": {"r²SCAN+rVV10": [4.66, 5.93], "RPBE": [4.38, 5.62], "rev-vdW-DF2": [4.78, 6.01]}, "its_change": {"r²SCAN+rVV10": 1.27, "RPBE": 1.24, "rev-vdW-DF2": 1.23}}, "other_structures": {"others_that_r²SCAN+rVV10_relaxed_to_within_0.01_to_0.2_eV_a_cell": 4, "some_with_other_sites_or_bonds (which needn't be the next lowest)": [{"r²SCAN+rVV10_energy_above_this_one_eV_a_cell": 0.12, "added_atoms": "5 F bonded to 3 Mo; 4 F bonded to 2 Mo. Broken bonds of the surface's own: 0."}, {"r²SCAN+rVV10_energy_above_this_one_eV_a_cell": 2.4, "added_atoms": "6 F bonded to 3 Mo; 2 F bonded to 2 Mo; 1 F bonded to 1 Mo. Broken bonds of the surface's own: 4."}]}, "structure": {"about": "Relaxed in r²SCAN+rVV10, in Cartesian Å, and without its 36 deepest atoms.", "cell": [[10.428, 0.0, 0.0], [-3.792, 8.044, 0.0], [0.0, 0.0, 28.0]], "added": ["F 1.71 1.99 12.59", "F 2.66 7.35 12.59", "F 7.40 4.67 12.59", "F 6.89 2.01 12.53", "F 2.15 4.69 12.53", "F -2.58 7.37 12.53", "F 5.06 6.04 12.28", "F -0.63 3.35 12.28", "F 4.11 0.67 12.28"], "others": ["Mo 6.98 3.40 11.00", "Mo 1.29 0.72 11.00", "Mo 2.24 6.08 11.00", "Mo -2.70 5.98 11.00", "Mo 2.04 3.30 11.00", "Mo 6.78 0.61 11.00", "Mo -0.85 1.92 10.75", "Mo 0.10 7.28 10.75", "Mo 4.84 4.60 10.75", "Mo 5.13 7.46 10.75", "Mo -0.56 4.78 10.75", "Mo 4.18 2.10 10.75", "Mo 6.19 5.35 8.69", "Mo 0.51 2.67 8.69", "Mo 1.45 8.03 8.69", "Mo 3.76 6.71 8.69", "Mo 8.50 4.03 8.69", "Mo 2.81 1.35 8.69", "Mo 8.05 1.39 8.67", "Mo -1.43 6.75 8.67", "Mo 3.31 4.07 8.67", "Mo 5.69 2.63 8.67", "Mo 6.64 7.99 8.67", "Mo 0.95 5.31 8.67"]}, "run_times": ["r²SCAN+rVV10 relaxation of the starting surface in our DFT code, with other functionals' single points (60 atoms): 2,404 s on 16 vCPUs (AMD EPYC).", "r²SCAN+rVV10 relaxations of a gas in our DFT code, with other functionals' single points, 7 runs (1 to 7 atoms): 29 to 1,851 s each on 8 vCPUs (AMD EPYC).", "relaxations with the treatment undone, on the learned potential PET-MAD-S (1.6): 23 s on 32 vCPUs (Intel Xeon).", "r²SCAN+rVV10 relaxations of the surfaces that products leave behind, in our DFT code, with other functionals' single points, 2 runs (59 to 62 atoms): 1,392 to 4,467 s each on 32 vCPUs (AMD EPYC, Intel Xeon).", "basin hopping on the learned potentials PET-MAD-XS and PET-MAD-S (1.6), 2 runs (69 atoms): 996 to 1,568 s each on 16 vCPUs (AMD EPYC).", "r²SCAN+rVV10 relaxations of a coverage's candidates in our DFT code, with other functionals' single points (69 atoms): 6,002 s on 32 vCPUs (AMD EPYC).", "relaxations with a learned potential, and not DFT (69 atoms): 1 s on one shared H100."]}